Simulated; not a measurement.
{"formula": "FeNiP", "space_group": "P-62m", "property": "surface energy and work function", "of": {"face": "(1 0 -1 0)", "termination": "Fe, with P at 0.38 Å beneath it as cut"}, "method": {"name": "r²SCAN on a slab", "program": "dft", "known_error": "In our r²SCAN tests on four faces of Fe and Ni, work functions were 0.25 to 1.0 eV too low, and Fe's mean surface energy matched measurement; other magnets' are untested."}, "notes": ["The slab was started in the crystal's magnetic order, and no other was tried at the face.", "The surface stress is rough: in our test on one face of a metal, it went from 0.8 to 1.9 N/m with the mesh and the thickness.", "The moments are sizes, for each element's outermost atoms, however deep those lie. Each is within a sphere whose radius is about 0.4 of its atom's shortest bond, so a change in that bond at the face changes the value by that alone.", "The cut breaks 19.8 Fe–Ni (2.62 Å), 19.8 Fe–P (2.47 Å) and 9.9 Ni–P (2.20 Å) bonds per nm², for the two new faces together.", "The slab is bare and stoichiometric. A learned potential (PET-OMat) chose its cut and starting positions, from which r²SCAN relaxed it. A reconstruction may have been missed, and no other thickness was tried.", "The remaining notes are on the crystal's structure and ground state.", "A real form can lie above another if it is made at high pressure or temperature. DFT can also misrank two forms, as r²SCAN puts rutile above anatase, and hcp Co above bcc.", "r²SCAN puts the magnetic metals Cr, Fe and Co too low in energy beside many of their compounds, so one that has been made can seem unstable, most of all where that element is among its competing phases.", "r²SCAN can give a metal moments that are too large, or that the real one lacks, and can choose the wrong order."], "caution": "The crystal's structure or ground state is in some doubt; see the notes after the results.", "structure": {"cell": {"a": 5.809, "c": 3.464}, "sites": [["Fe", "3f", 0.4056, 0, 0], ["Ni", "3g", 0.7452, 0, 0.5], ["P", "1a", 0, 0, 0], ["P", "2d", "1/3", "2/3", 0.5]], "relaxed_in": "r²SCAN", "starting_structure": "a calculated one from the Materials Project", "slab": {"atoms": 36, "thickness_A": 20.1, "surface_cell": {"a": 3.46, "b": 5.83, "gamma": 90.0}}}, "values": {"surface_energy_J_per_m2": 1.6, "work_function_eV": 4.58, "tensile_surface_stress_averaged_over_directions_N_per_m": 2.2, "outer_atoms_move_out_from_slab_middle_A": {"Fe": -0.22}, "moment_within_spheres_of_topmost_atoms_μB": {"Fe": 2.63}, "their_moment_within_spheres_in_the_crystal_μB": {"Fe": 2.63}}, "ground_state": {"method": "r²SCAN", "program": "dft", "energy_above_hull_meV_per_atom": 12, "magnetic_order": "antiferromagnetic"}, "notes_on_the_results": {"notes": ["The remaining notes are on the crystal's structure and ground state.", "The crystal lies 12 meV per atom above another structure of this formula, one built by analogy with a form of FeCoP, in space group Pnma.", "In its magnetic order, a distortion strains the crystal by up to 0.4% and shifts atoms by up to 0.02 Å, which is averaged out in the structure that is given."]}, "run_times": {"this_property": ["The learned potential PET-OMat, first guess at the structure, which DFT may not use (18 atoms): 13 s on 4 vCPUs (Intel Xeon).", "The learned potential PET-OMat, screening and relaxations of candidate slabs, 3 runs (at most 96 atoms): from 63 s (1 face) to 3.5 min (9 faces) on 16 vCPUs (AMD EPYC), summing to 5.8 min.", "r²SCAN relaxation in a fixed cell, 3 runs (spin-polarised, cell with vacuum, 5 steps): from 2.1 min (54 atoms, 28 k-points) to 3.4 min (90 atoms, 16 k-points) on 16 vCPUs (AMD EPYC), summing to 8.0 min.", "r²SCAN single point, 6 runs (spin-polarised): from 47 s (18 atoms, 1,120 k-points) to 5.0 min (90 atoms, 36 k-points, cell with vacuum) on 16 vCPUs (AMD EPYC), summing to 13 min.", "Together these used 7.1 vCPU-hours.", "These runs were for 3 cuts of its faces together."]}}